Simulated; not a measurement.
{"formula": "Zr4NSe5", "space_group": "C2/m", "property": "electric field gradients and quadrupole couplings", "method": {"name": "r²SCAN", "program": "dft", "known_error": "In our tests on 74 crystals, 83 quadrupole couplings of various elements lay typically 10% from the measured ones, and within 25% four times in five, though small ones can be far off."}, "notes": ["The gradients are for atoms at rest. Vzz is the tensor's principal value of largest size. A coupling is the size of eQVzz/h, for the isotope's tabulated quadrupole moment Q (Stone, IAEA, INDC(NDS)-0833, 2021). A site's number counts its element's sites in the structure's order."], "values": {"sites": {"Zr1": {"Vzz_1e21_V_per_m2": 6.51, "asymmetry": 0.3, "isotope": "91Zr", "quadrupole_coupling_size_MHz": 27.7, "highest_NQR_line_MHz": 8.17}, "Zr2": {"Vzz_1e21_V_per_m2": -6.66, "asymmetry": 0.17, "isotope": "91Zr", "quadrupole_coupling_size_MHz": 28.4, "highest_NQR_line_MHz": 8.46}, "N": {"Vzz_1e21_V_per_m2": -1.7, "asymmetry": 0.25, "Vzz_axis": "towards a neighbouring Zr", "isotope": "14N", "quadrupole_coupling_size_MHz": 0.839, "highest_NQR_line_MHz": 0.683}, "Se1": {"Vzz_1e21_V_per_m2": -15.8, "asymmetry": 0.38}, "Se2": {"Vzz_1e21_V_per_m2": 5.47, "asymmetry": 0.09}, "Se3": {"Vzz_1e21_V_per_m2": 1.64, "asymmetry": 0.54}}}, "structure": {"cell": {"a": 16.234, "b": 3.621, "c": 7.388, "beta": 102.62}, "sites": [["Zr", "4i", 0.1437, 0, 0.0717], ["Zr", "4i", 0.499, 0, 0.2177], ["N", "2a", 0, 0, 0], ["Se", "2c", 0, 0, 0.5], ["Se", "4i", 0.3295, 0, 0.1782], ["Se", "4i", 0.3352, 0, 0.6619]], "relaxed_in": "r²SCAN", "starting_structure": "a calculated one from the Alexandria database"}, "ground_state": {"method": "r²SCAN", "program": "dft", "energy_above_hull_meV_per_atom": 98, "magnetic_order": "none"}, "notes_on_the_results": {"notes": ["By Löwdin's projections, N's p orbital along the axis of Vzz holds 1.43 electrons, and the two across it 1.39 each on average. These counts move charge from anions to cations, so they compare only between sites with like neighbours, and to about 0.03 electron. In our tests an imbalance of under 0.2 electron followed the gradient poorly.", "At Zr1, Zr2, Se1, Se2 and Se3, a coarser mesh of k-points may change the gradient by up to a quarter, or by 0.04 × 10²¹ V/m² where it is small."]}, "run_times": {"this_property": ["r²SCAN single point with electric field gradients, 2 runs (10 atoms): 17 s (972 k-points) and 54 s (2,250 k-points) on 16 vCPUs.", "r²SCAN single point (10 atoms, 450 k-points): 15 s on 16 vCPUs (AMD EPYC).", "Together these used 23 vCPU-minutes."]}}